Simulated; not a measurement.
{"material": "amorphous SiO₂/largely crystalline HfO₂ with an oxide layer of 50% B and 50% Ca", "family": "dipole layers between amorphous silica and largely crystalline hafnia", "design": {"dopant": "Ca", "codopant": "B", "share": 50}, "added_cations_1e14_per_cm2": {"B": 3.63, "Ca": 3.63}, "method": "Learned potentials made this structure. NEP89 quenched the two films, and PET-MAD relaxed them, and then, with every mass set to 25 u, melted the middle of the stack at 5000 K, held it at 3200 K for 4.5 ps, cooled it to 1400 K in 9 ps and then to 100 K, and relaxed it. r²SCAN at 500 eV (PAW, Γ point, dipole correction) then relaxed it for up to 12 steps, towards 0.12 eV/Å. Atoms tagged 0 stayed where the potentials put them, and those tagged 2 moved as one body. The undoped stacks' and crystalline oxides' values were calculated beforehand in the DFT code, with the same PAW files. A threshold shift is the vacuum step of a blank, which is the same stack with a layer of HfO₂, less this stack's.", "check_against_measurements": "This method missed its check: for six elements, differences between mean shifts were 0.32 V off, where 0.25 was allowed and predicting no change gives 0.44. That supports a large change's direction, and not its size. The other quantities are unchecked. No measured shift was compared for B. No measured shift was compared for Ca.", "limits": "There is no silicon channel, gate metal or fixed charge, and the layer was put at the interface by hand. The potentials have no explicit long-range electrostatics. PET-MAD's energies favour large dipoles more than r²SCAN's do, so it probably exaggerates differences between layers. The slab's free faces can set its gap. The melt's height is fixed by an assumed volume for each oxide, which the added thickness mostly repeats.", "note": "This is one small glass. Its step scatters from glass to glass by 0.6 to 1.2 V, depending on the layer, so only the mean of many is a prediction. A state's shares are as the DFT code divides it among the atoms, and another division would give other shares.", "zero_of_the_shifts": "The blank only adds HfO₂ to HfO₂, which should shift nothing, yet its vacuum step lies 0.26 ± 0.05 V from that of the stack with no layer, for an unknown cause. So the zero of these shifts is unsure by about that much, and those from the blank were mostly more negative than the measured ones.", "threshold_shift_of_all_cells_V": {"mean": -0.657, "standard_error": 0.076, "cells": 128, "mean_from_the_stack_with_no_layer": -0.392}, "r2SCAN": {"vacuum_step_hafnia_less_silica_eV": -0.46, "slab_gap_eV": 4.021, "highest_filled_state_shares": {"O": 0.92, "Si": 0.01, "Hf": 0.01, "Ca": 0.02, "B": 0.04}, "lowest_empty_state_shares": {"O": 0.68, "Si": 0.3, "Hf": 0.0, "Ca": 0.01, "B": 0.0}, "threshold_shift_V": -1.544, "largest_force_left_eV_per_angstrom": 0.089, "dopants": {"B": {"effective_coordination_number": 2.9, "oxygen_bond_angstrom": 1.371, "share_of_its_oxygens_on_Si": 0.5, "share_of_its_oxygens_on_Hf": 0.33}, "Ca": {"effective_coordination_number": 5.52, "oxygen_bond_angstrom": 2.371, "share_of_its_oxygens_on_Si": 0.6, "share_of_its_oxygens_on_Hf": 0.45}}, "Si_O_Si_bridges": 41, "oxygens_on_one_Si": 14, "O_O_bonds": 0}, "structure_from_the_learned_potentials": {"cell_angstrom": [10.5, 10.5, 29.0], "elements": "O O Si O Si Si Si O O O O Si O O O O O O O Si O Si O Si O Si Si O O Si O Si O O O O O Si O O Si O Si Si O O Si O O O O Si Si O O O Si O Si O O O O O O O O Si O Si Si O Hf O O Hf O Hf O O Hf O Hf O O O O O Hf Hf O O Hf O O O O Hf O O Hf O O O O O O O Hf Hf O O O O Hf O Hf O Hf Hf O O Hf Hf Hf O O Hf O O Hf O Hf O O O O Hf O Hf O O O O O Ca O O O O O Ca Ca Ca B B O O O B B O", "tags": "011100011011011010010101011011011011110001000101111110110001100010011101221111111222212112211211212112111122122121222221122211212222211122112121111111111111111111", "positions_angstrom": [[1.367, 3.552, 9.086], [0.847, 4.507, 11.469], [6.842, 4.945, 9.639], [2.006, 10.352, 14.074], [2.68, 0.043, 7.291], [1.785, 3.06, 7.59], [7.221, 2.867, 5.975], [6.703, 0.288, 11.528], [8.898, 9.254, 11.02], [1.906, 1.447, 7.523], [6.446, 8.235, 11.201], [6.528, 0.911, 13.078], [5.672, 4.278, 8.678], [9.571, 6.639, 14.485], [4.697, 8.686, 13.238], [3.459, 10.0, 8.637], [0.443, 1.897, 13.222], [0.466, 3.497, 6.665], [2.461, 7.602, 8.617], [0.725, 1.317, 11.764], [6.526, 1.433, 5.574], [4.979, 7.925, 11.901], [8.234, 2.994, 7.327], [7.311, 9.544, 10.706], [9.153, 5.465, 6.597], [0.982, 9.639, 15.073], [6.876, 8.001, 16.876], [6.089, 9.77, 6.808], [7.341, 2.356, 12.972], [7.04, 3.836, 12.432], [8.081, 5.749, 8.916], [10.274, 9.986, 10.61], [2.026, 2.116, 11.155], [5.876, 3.805, 6.188], [10.222, 1.316, 18.268], [10.022, 1.138, 10.644], [5.731, 5.837, 10.449], [1.942, 3.667, 10.595], [10.291, 7.312, 7.91], [7.688, 7.738, 7.386], [4.943, 3.433, 7.499], [6.977, 6.557, 17.646], [8.811, 6.591, 7.718], [9.366, 3.856, 6.445], [3.839, 0.305, 6.144], [3.862, 8.493, 10.779], [5.399, 0.698, 6.54], [3.378, 4.419, 10.717], [1.247, 6.189, 13.534], [7.963, 8.528, 15.828], [3.189, 9.26, 18.474], [0.908, 4.659, 13.089], [8.427, 10.009, 15.248], [5.242, 8.067, 8.598], [7.506, 4.05, 10.849], [2.058, 3.628, 13.592], [3.756, 8.474, 9.169], [8.5, 3.417, 5.056], [6.584, 8.789, 7.975], [5.415, 4.042, 12.375], [3.393, 8.924, 15.687], [1.533, 9.385, 6.995], [3.312, 3.668, 7.288], [7.314, 9.8, 9.024], [7.662, 4.934, 13.488], [0.505, 9.265, 9.388], [5.182, 1.82, 7.73], [8.888, 5.138, 14.572], [5.405, 7.921, 16.218], [4.657, 5.107, 11.441], [1.046, 8.33, 8.174], [8.648, 4.665, 16.087], [8.446, 9.616, 22.41], [4.948, 0.552, 23.937], [5.156, 6.796, 19.773], [1.419, 10.484, 18.549], [1.268, 10.227, 16.551], [5.003, 5.289, 18.401], [10.113, 9.285, 18.407], [5.059, 9.316, 20.265], [10.226, 2.667, 19.836], [10.193, 5.484, 22.128], [1.441, 4.365, 22.414], [3.196, 0.228, 22.125], [3.194, 5.476, 22.119], [8.387, 9.338, 20.299], [10.196, 0.233, 22.117], [10.197, 3.923, 18.215], [1.344, 5.393, 18.52], [6.695, 6.952, 23.51], [1.443, 0.55, 23.938], [10.18, 6.484, 18.181], [4.856, 0.118, 18.65], [1.441, 2.992, 23.888], [4.31, 5.117, 16.327], [3.277, 3.907, 18.027], [4.94, 2.994, 23.892], [8.531, 5.206, 18.346], [3.193, 2.95, 21.932], [6.65, 1.141, 18.465], [6.687, 2.671, 19.816], [8.442, 5.804, 23.944], [5.089, 10.279, 16.633], [1.482, 4.099, 20.176], [1.378, 6.811, 20.051], [1.475, 1.541, 20.036], [10.194, 8.207, 21.931], [6.694, 8.205, 21.927], [6.795, 7.929, 19.913], [10.195, 6.954, 23.516], [4.945, 5.802, 23.933], [1.406, 9.298, 20.285], [10.196, 2.957, 21.93], [8.493, 4.101, 20.194], [3.196, 6.949, 23.507], [3.195, 8.201, 21.923], [10.196, 1.7, 23.512], [6.696, 0.233, 22.12], [6.696, 1.698, 23.515], [3.16, 2.678, 19.752], [8.481, 1.58, 20.063], [8.446, 0.55, 23.938], [1.445, 9.615, 22.409], [3.195, 1.699, 23.516], [10.162, 7.898, 19.805], [4.857, 4.137, 20.155], [8.444, 8.246, 23.884], [3.192, 7.851, 19.827], [4.944, 8.244, 23.881], [8.447, 2.992, 23.886], [4.944, 4.361, 22.413], [6.696, 5.48, 22.122], [8.445, 4.367, 22.416], [3.186, 1.253, 18.171], [6.711, 4.07, 18.314], [8.384, 6.717, 19.887], [1.447, 8.244, 23.882], [4.946, 9.615, 22.409], [4.858, 1.616, 20.107], [8.506, 0.156, 18.553], [1.447, 5.803, 23.939], [8.464, 0.554, 16.481], [6.69, 2.954, 21.935], [9.917, 9.894, 14.633], [6.916, 9.038, 18.168], [3.436, 10.354, 12.459], [1.872, 5.064, 16.491], [4.323, 6.43, 12.326], [3.171, 6.386, 18.422], [7.427, 10.483, 14.071], [1.051, 7.968, 14.966], [9.878, 2.504, 16.305], [3.521, 6.959, 14.753], [3.277, 0.862, 15.667], [3.119, 4.654, 16.781], [1.332, 2.536, 14.128], [5.002, 1.068, 13.49], [1.01, 10.175, 11.709], [1.404, 2.248, 15.404], [4.595, 9.078, 16.171], [0.394, 6.961, 14.357], [10.068, 4.212, 13.89]]}, "structure_after_r2SCAN": {"cell_angstrom": [10.5, 10.5, 29.0], "elements": "O O Si O Si Si Si O O O O Si O O O O O O O Si O Si O Si O Si Si O O Si O Si O O O O O Si O O Si O Si Si O O Si O O O O Si Si O O O Si O Si O O O O O O O O Si O Si Si O Hf O O Hf O Hf O O Hf O Hf O O O O O Hf Hf O O Hf O O O O Hf O O Hf O O O O O O O Hf Hf O O O O Hf O Hf O Hf Hf O O Hf Hf Hf O O Hf O O Hf O Hf O O O O Hf O Hf O O O O O Ca O O O O O Ca Ca Ca B B O O O B B O", "tags": "011100011011011010010101011011011011110001000101111110110001100010011101221111111222212112211211212112111122122121222221122211212222211122112121111111111111111111", "positions_angstrom": [[1.367, 3.552, 9.086], [0.882, 4.672, 11.357], [6.83, 4.974, 9.625], [2.091, 10.854, 13.855], [2.68, 0.043, 7.291], [1.785, 3.06, 7.59], [7.221, 2.867, 5.975], [6.745, 0.446, 11.443], [8.914, 9.344, 11.016], [1.906, 1.447, 7.523], [6.461, 8.339, 11.197], [6.609, 1.108, 12.987], [5.672, 4.278, 8.678], [9.703, 7.027, 14.19], [4.71, 8.866, 13.165], [3.459, 10.0, 8.637], [0.364, 2.179, 13.092], [0.466, 3.497, 6.665], [2.461, 7.602, 8.617], [0.745, 1.389, 11.757], [6.526, 1.433, 5.574], [4.994, 8.029, 11.883], [8.234, 2.994, 7.327], [7.334, 9.636, 10.7], [9.153, 5.465, 6.597], [1.119, 10.024, 14.842], [6.974, 8.416, 16.686], [6.089, 9.77, 6.808], [7.439, 2.544, 12.97], [7.106, 4.014, 12.416], [8.081, 5.749, 8.916], [10.298, 10.051, 10.589], [2.065, 2.18, 11.146], [5.876, 3.805, 6.188], [10.347, 1.765, 18.038], [10.082, 1.201, 10.58], [5.734, 5.897, 10.41], [1.971, 3.736, 10.583], [10.291, 7.312, 7.91], [7.688, 7.738, 7.386], [4.943, 3.433, 7.499], [7.035, 6.986, 17.472], [8.811, 6.591, 7.718], [9.366, 3.856, 6.445], [3.839, 0.305, 6.144], [3.862, 8.548, 10.763], [5.399, 0.698, 6.54], [3.42, 4.474, 10.722], [1.376, 6.455, 13.324], [8.161, 8.832, 15.699], [3.341, 9.715, 18.246], [0.997, 4.915, 12.966], [8.578, 10.307, 15.079], [5.242, 8.067, 8.598], [7.519, 4.106, 10.82], [2.099, 3.82, 13.433], [3.756, 8.474, 9.169], [8.5, 3.417, 5.056], [6.584, 8.789, 7.975], [5.477, 4.18, 12.399], [3.515, 9.404, 15.442], [1.533, 9.385, 6.995], [3.312, 3.668, 7.288], [7.314, 9.8, 9.024], [7.758, 5.204, 13.342], [0.505, 9.265, 9.388], [5.182, 1.82, 7.73], [8.985, 5.548, 14.393], [5.528, 8.385, 15.978], [4.682, 5.202, 11.45], [1.046, 8.33, 8.174], [8.718, 5.176, 15.923], [8.588, 10.076, 22.182], [5.09, 1.011, 23.709], [5.283, 7.251, 19.59], [1.55, 10.928, 18.316], [1.395, 10.558, 16.333], [5.156, 5.744, 18.213], [10.243, 9.732, 18.193], [5.206, 9.785, 20.038], [10.371, 3.128, 19.606], [10.335, 5.944, 21.9], [1.583, 4.824, 22.186], [3.338, 0.688, 21.897], [3.336, 5.935, 21.891], [8.512, 9.798, 20.068], [10.338, 0.693, 21.889], [10.338, 4.386, 17.978], [1.496, 5.85, 18.29], [6.837, 7.411, 23.282], [1.585, 1.01, 23.71], [10.325, 6.94, 17.961], [4.997, 0.577, 18.424], [1.583, 3.452, 23.66], [4.504, 5.519, 16.142], [3.358, 4.368, 17.814], [5.082, 3.453, 23.664], [8.669, 5.672, 18.148], [3.335, 3.409, 21.704], [6.799, 1.594, 18.24], [6.831, 3.113, 19.599], [8.584, 6.263, 23.716], [5.216, 10.736, 16.406], [1.62, 4.561, 19.948], [1.532, 7.263, 19.807], [1.612, 1.992, 19.804], [10.336, 8.666, 21.703], [6.836, 8.664, 21.699], [6.919, 8.389, 19.704], [10.337, 7.414, 23.288], [5.086, 6.262, 23.705], [1.543, 9.752, 20.046], [10.338, 3.417, 21.702], [8.651, 4.564, 19.971], [3.337, 7.408, 23.279], [3.336, 8.661, 21.695], [10.338, 2.16, 23.284], [6.838, 0.692, 21.892], [6.837, 2.158, 23.287], [3.291, 3.128, 19.53], [8.626, 2.039, 19.844], [8.588, 1.01, 23.71], [1.586, 10.075, 22.181], [3.337, 2.158, 23.288], [10.304, 8.345, 19.582], [4.982, 4.592, 19.935], [8.586, 8.705, 23.656], [3.34, 8.31, 19.602], [5.086, 8.703, 23.653], [8.588, 3.452, 23.658], [5.086, 4.82, 22.185], [6.837, 5.939, 21.894], [8.587, 4.827, 22.188], [3.321, 1.712, 17.928], [6.856, 4.51, 18.117], [8.515, 7.185, 19.653], [1.589, 8.704, 23.654], [5.088, 10.074, 22.181], [4.995, 2.069, 19.871], [8.643, 0.597, 18.354], [1.589, 6.262, 23.711], [8.591, 0.904, 16.259], [6.832, 3.413, 21.707], [10.044, 10.224, 14.416], [7.016, 9.484, 17.946], [3.568, 10.583, 12.308], [2.075, 5.576, 16.22], [4.372, 6.54, 12.318], [3.332, 6.861, 18.179], [7.498, 10.638, 13.927], [1.228, 8.357, 14.599], [9.873, 2.95, 16.121], [3.573, 7.325, 14.736], [3.401, 1.315, 15.464], [3.286, 5.099, 16.572], [1.307, 2.771, 13.989], [5.079, 1.3, 13.366], [1.008, 10.234, 11.708], [1.363, 2.566, 15.279], [4.721, 9.547, 15.923], [0.538, 7.316, 14.064], [10.164, 4.551, 13.819]]}, "run_times": ["melt and quench of 2 cells with the learned potential PET-MAD, 64 runs (162 atoms): 2,116 to 6,489 s each on 4 vCPUs (AMD EPYC, Intel Xeon).", "r²SCAN relaxation, 128 runs (162 atoms): 113 to 1,052 s each on 16 vCPUs (AMD EPYC, Intel Xeon).", "HSE06 single point, 4 runs (162 atoms): 430 to 796 s each on 16 vCPUs (AMD EPYC, Intel Xeon)."]}